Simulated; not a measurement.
{"fragment": "CH3OH", "formula": "CH4O", "covered_by": "(CH3)3CN*, 5 in the cell, or 2.9 a nm²", "face": "Mo(110)", "about": "Part of a network of reactions for the thermal atomic layer deposition of Mo on itself. The slab was cut from the crystal at rev-vdW-DF2's lattice (a = 3.149 Å), and is 6.7 Å thick, with its lowest 50% of atoms held. In rev-vdW-DF2's tests of this slab with Cl, CO and an adatom, a finer k-mesh than the energies' moved an energy of adsorption by up to 0.03 eV (1.5%), a wider cell (where the site was the same) by 0.02 eV (0.8%), and more held layers by 0.02 eV (0.9%), where the percentages are of those energies' mean size. ", "method": "Plane-wave PAW DFT in our DFT code. rev-vdW-DF2 made the structures and vibrations, from starts that learned potentials proposed, and r²SCAN+rVV10, optB88-vdW and RPBE are single points on those structures. optB88-vdW is close kin to rev-vdW-DF2, so their agreement shows little. RPBE has no dispersion, so it binds large fragments too weakly, to the slab and to each other. A star marks what is adsorbed. Energies are electronic, with no zero-point energy unless they say so. PET-MAD ran with D3 dispersion. The slab is Mo100, with its lowest 50 atoms held, in a cell of 1.75 nm² by 25 Å, with a dipole correction. Its k-mesh is 2×2 shifted for structures and 3×3 for energies, which are extrapolated from a Gaussian smearing of 0.2 eV. Each energy had a search for lower electronic states. rev-vdW-DF2's also tested for a magnet, and the other methods have spin only where it found one. In a bond or a structure the slab's atoms are marked (s) and the layer's (l), and z is from the slab's highest atom under the layer alone. Atoms count as bonded within 1.22 times the sum of their covalent radii plus 0.1 Å, and hollows of different stacking aren't told apart. Wavenumbers are with the slab held still, so by the reduced mass the stretch of a bond to one of its atoms is too low, by up to about half where that atom is much the lighter. The layer is held still too, so the stretch of a heavy atom's bond to one of its light atoms can be several times too low. The layer's copies are spectators, and whatever the equation names is added to them. Every structure has that same count, which stay whole on the slab but are arranged anew, and its energy is taken against the layer alone, as its own search arranged it, which needn't be the lowest way. What is added can squeeze the spectators into the rest of a small cell, which can cost more than on a wide face at this coverage. Only a metal atom that is added, bare or in a complex, may bond to spectators, and not if one of its ligands is their like. Any other bond to one counts as another species, and so as another step. Whether such a layer would form, or last at a process's temperature, isn't tested here.", "the_layer_alone_in_rev-vdW-DF2": {"copies_by_their_bonds": {"N to 3 Mo": 5}}, "known_errors": ["Against 9 binding energies of H, O and small molecules on Ru, Rh and Ir, derived from measurements, the mean absolute error was 0.33 eV (29% of the mean size) in rev-vdW-DF2, 0.49 (43%) in r²SCAN+rVV10, 0.33 (29%) in optB88-vdW and 0.29 (25%) in RPBE. In rev-vdW-DF2, all of them were too strong. RPBE's error is mostly that of NH₃ and two alkanes, which it binds too weakly or not at all. In rev-vdW-DF2, 7 differences between them of over 0.2 eV (0.61 on average) were 25% off, and 100% had the right sign. So rev-vdW-DF2 missed our pass mark (0.2 eV and 25%, with differences under 50% off and 85% right in sign). Trends between faces are barely tested. No measured case had a halogen, a precursor or a large ligand, or was on Mo or a compound.", "That check is of clean faces. Among spectators only two values were checked, water's binding among O on Ru and CO's barrier to burning among O on Rh (with 0.44 of a layer, against the measured 0.5), and the mean absolute error was 0.18 eV (20% of the mean size) in rev-vdW-DF2, 0.33 (37%) in r²SCAN+rVV10, 0.18 (21%) in optB88-vdW and 0.27 (30%) in RPBE. These are too few for a pass.", "A lower arrangement may exist. A fragment that is no step's reactant has seldom had such a start.", "Of 161 random states and tops on covered faces, a search twice as long from another seed found one lower by over 0.1 eV for 29 (18%), by 1.12 eV at most, and only a higher one for 25. It found one for 1 of the 2 that had none.", "In 14 random cases with no spin in the narrower cells, VASP's r²SCAN+rVV10 gave the saddles' heights over their two ends within 0.008 eV of this program's on average (1.0% of their mean size), and 0.04 eV at worst."], "search": "The learned potential PET-MAD relaxed 73 starts, and then 32 changes to the lowest. Some were set aside, as it bonded to a spectator (8 starts); it broke up (1 start). Another learned potential relaxed the lowest again. DFT relaxed 4 of the proposed structures.", "reaction": "CH3OH(g) → CH3OH*", "its_energy_eV": {"covered": {"rev-vdW-DF2": -0.48, "r²SCAN+rVV10": -0.57, "optB88-vdW": -0.55, "RPBE": 0.48, "range": "1.05 eV, 202% of their mean size (0.09 eV without RPBE)", "signs": "differ, but only by RPBE's"}, "clean": {"rev-vdW-DF2": -0.84, "r²SCAN+rVV10": -0.96, "optB88-vdW": -0.87, "RPBE": -0.27}}, "rise_from_the_clean_face_eV": {"rev-vdW-DF2": 0.37, "r²SCAN+rVV10": 0.39, "optB88-vdW": 0.32, "RPBE": 0.75, "range": "0.43 eV, 94% of their mean size (0.07 eV without RPBE)", "signs": "agree"}, "in_rev-vdW-DF2": {"bonded": "O to 1 Mo", "bonded_on_the_clean_face": "O to 1 Mo", "bonds_to_the_slab_Å": {"O5–Mo(s)": [2.37]}, "own_bonds_Å": {"C1–H2": 1.1, "C1–H3": 1.1, "C1–H4": 1.1, "C1–O5": 1.44, "O5–H6": 0.99}, "bader_charge_e": -0.08, "bader_charges_e": {"C1": 0.46, "H2": 0.01, "H3": 0.03, "H4": 0.03, "O5": -1.11, "H6": 0.51}, "work_function_eV": {"the_layer_alone": 3.5, "with_it": 3.32}, "wavenumbers_cm-1": "97 127 139 157 192 228 423 951 1033 1123 1244 1407 1430 1449 2945 3019 3044 3197", "to_the_nearest_spectators_Å": ["H6–H(l) 2.13", "H4–H(l) 2.31", "O5–H(l) 2.34"], "structure_Å": "C1 0.00 0.00 3.49; H2 0.26 0.79 4.21; H3 -1.07 0.05 3.25; H4 0.24 -0.98 3.93; O5 0.80 0.14 2.30; H6 0.96 1.09 2.08; Mo(s) 0.41 -0.20 -0.02; H(l) 1.00 2.98 3.06; H(l) -0.89 -2.59 2.72; H(l) 2.29 -1.55 2.94"}, "notes": ["Some of the clean face's values are from a cell of another width."], "run_times": ["a search for a fragment's layers with the learned potential PET-MAD (226 atoms): 4,236 s on 16 vCPUs (AMD EPYC).", "anneals by molecular dynamics, and relaxations with a learned potential, and not DFT (170 atoms): 142 s on one shared H100.", "relaxations with a learned potential, and not DFT, 2 runs (170 to 176 atoms): 2 to 3 s each on one shared H100.", "rev-vdW-DF2 relaxation of a slab in our DFT code, 8 runs (170 to 176 atoms): 277 to 1,213 s each on 16 vCPUs (AMD EPYC, Intel Xeon).", "a run of our DFT code that needed more memory, 2 runs (170 to 176 atoms): 297 to 320 s each on 16 vCPUs (AMD EPYC).", "rev-vdW-DF2 single point on a slab in our DFT code, with a search for lower electronic states, 2 runs (170 to 176 atoms): 303 to 557 s each on 32 vCPUs (AMD EPYC, Intel Xeon).", "a search for a fragment's poses with the learned potential PET-MAD (106 atoms): 229 s on 16 vCPUs (AMD EPYC).", "a search for a fragment's poses among spectators with the learned potential PET-MAD (176 atoms): 654 s on 16 vCPUs (AMD EPYC).", "r²SCAN+rVV10 single point on a slab in our DFT code, with a search for lower electronic states, 2 runs (170 to 176 atoms): 345 to 973 s each on 16 vCPUs (AMD EPYC, Intel Xeon).", "optB88-vdW single point on a slab in our DFT code, with a search for lower electronic states, 2 runs (170 to 176 atoms): 108 to 402 s each on 16 vCPUs (AMD EPYC, Intel Xeon).", "RPBE single point on a slab in our DFT code, with a search for lower electronic states, 2 runs (170 to 176 atoms): 95 to 96 s each on 16 vCPUs (AMD EPYC).", "rev-vdW-DF2 single point on a slab in our DFT code, with a search for lower electronic states (170 atoms): 82 s on 16 vCPUs (AMD EPYC).", "rev-vdW-DF2 force constants of an adsorbate by finite differences in our DFT code (176 atoms): 1,555 s on 16 vCPUs (AMD EPYC)."]}